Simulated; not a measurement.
{"subject": "SiGe with P on 0.926% of the Ge sites (2.2×10²⁰ cm⁻³)", "series": ["Dopants on 0.926% of the Ge sites of SiGe (2.2×10²⁰ cm⁻³)", "P on Ge in SiGe"], "host": {"name": "SiGe", "space_group": "F-43m", "conventional_vectors_ang": {"a": [5.547, 0.0, 0.0], "b": [0.0, 5.547, 0.0], "c": [0.0, 0.0, 5.547]}, "about": "Its lattice was relaxed beforehand in our DFT code, with r²SCAN. It's an ordered model of an alloy whose real crystals are usually disordered.", "conduction_edge_at": "0.83 of the way from Γ to X", "valence_edge_at": "Γ"}, "cell": {"about": "One neutral dopant in a periodic cell with the undoped lattice, so the dopants form an ordered array, all of them substitutional, with no pairs, clusters or compensating defects. It doesn't show whether so much can be dissolved, or how much of it would be active in a real sample. In particular, one neutral dopant can't form a negative DX centre by taking another's electron.", "formula": "Ge107Si108P", "nearest_dopants_apart_ang": 16.6, "vectors_ang": [[16.64, 0.0, 0.0], [0.0, 16.64, 0.0], [0.0, 0.0, 16.64]]}, "structure": {"method": "r²SCAN in VASP 6.6.1 (our patched build), on a k-mesh of 3×3×3, through Γ, with our own optimiser. PBEsol first relaxed 6 starts with no symmetry in a cell of 64 atoms: the dopant on its site, with its neighbours moved out or in, with a bond broken in either of two ways, and shaken. r²SCAN then relaxed the lowest few there, each with the symmetry that it nearly had, and the best once more with no symmetry and a bond stretched. The lowest, and up to three others that might be lower at this concentration, were then relaxed in this cell. A form with less symmetry is taken only if it's lower by about 0.03 eV. In r²SCAN, a dopant whose valence differs from the replaced atom's began with a moment, and unless one is given lost it, or was lower without it. A hybrid's own relaxation, which wasn't run, might trap a carrier that this leaves free.", "site": "Ge site, beside 4 Si", "point_group": "-43m", "keeps_the_site's_symmetry": true, "dopant's_move_ang": 0.0, "bonds_ang": ["Si 2.355", "Si 2.355", "Si 2.355", "Si 2.355"], "the_replaced_atom's_bonds_ang": ["Si 2.402", "Si 2.402", "Si 2.402", "Si 2.402"], "atoms_near_the_dopant_ang": ["P 0.000 0.000 0.000", "Si -1.360 -1.359 1.360", "Si -1.360 1.360 -1.359", "Si 1.360 -1.359 -1.359", "Si 1.360 1.360 1.360", "Ge -0.019 2.760 2.760", "Ge 0.019 2.760 -2.760", "Ge 0.019 -2.760 2.760", "Ge -0.019 -2.760 -2.760", "Ge 2.760 -0.019 2.760", "Ge 2.760 0.019 -2.760", "Ge 2.760 2.760 -0.019", "Ge 2.760 -2.760 0.019", "Ge -2.760 0.019 2.760", "Ge -2.760 -0.019 -2.760", "Ge -2.760 2.760 0.019", "Ge -2.760 -2.760 -0.019"]}, "lattice_strain": {"method": "r²SCAN in VASP 6.6.1 (our patched build): the doped cell's stress, less the undoped cell's and corrected for the plane waves' cutoff and the forces left on its atoms, over the host's stiffness. This is the strain that would free the cell, to first order, averaged over the dopant's orientations. It includes the free carriers' own effect. The bands below are at the undoped lattice, and the gap's further change is the undoped host's under this strain, in r²SCAN.", "known_error": "Against measured lattices, for 17 dopants in Si, Ge, diamond, GaAs, GaSb and two oxides, the median error in the strain over the dopants' density was 0.25 Å³, or 9%, with every sign right, which passed our check. In those oxides, Nb's in SrTiO₃ was 1% too large, and Sn's in In₂O₃ 37% too small. It has no layered host.", "mean_linear_strain_percent": -0.057, "linear_strain_over_the_dopants'_density_ang3": -2.64, "gap's_further_change_eV": -0.003}, "bands": {"method": "Each method is a self-consistent run in VASP 6.6.1 (our patched build) on the structure above, with a Gaussian smearing of 0.08 eV and no spin–orbit coupling. Our own script unfolds its orbitals by projecting them on the host's Bloch states. A doped cell's band edge is where most of the weight of the host's edge state has gone, so the dopant's own states may lie in the gap beyond it. Where the dopant splits degenerate states, an edge or valley is the mean of those that fold onto one k-point of the cell. Changes are from the same cell with no dopant, and an edge's own shift is against the mean potential at the cores of the host's atoms beyond the dopant's neighbours. A share on an atom is that of the weight within all the atoms' spheres. Carriers count as free where over half of their orbital (or 35%, if that gives a whole number of them) lies on the host's few states nearest the edge, or nearly all on its nearest dozen, and the edge itself holds some. Two filled orbitals that share one such state evenly count as one. The plane waves reach 330 eV, with the PAW files Ge_GW, P_GW and Si_GW. The undoped host's Fermi surface for that many carriers comes from fine k-meshes of its primitive cell, in the same method, at 0 K, and gives the rigid bands' values. The unfolded band's shift and slope at 2 pairs of k-points then give the values with the dopant, and those with the same carriers in a uniform background in its place. Those points lie away from the array's Bragg planes, on HSE06's surface for the nearest of 0.5, 1, 2 or 3 carriers in the cell. An ordered array also slows an orbital just by mixing in the host's states that it folds nearby, as a random alloy wouldn't. So the slope is divided by that which the same mixture of up to 14 of the nearest would have in the rigid bands. The Fermi level and the edges keep the array's repulsion between those states, except among nearly level ones, whose mean is taken. The optical mass is ne²/ε₀ωp², with ωp unscreened, so a measured plasma edge lies lower by about √ε∞. It has no enhancement by phonons. None of these functionals has the carriers' dynamical screening, which narrows a real doped crystal's gap, and only the hybrid has part of their exchange. The array folds host states near the conduction edge onto each other, and the dopant's self-consistent potential mixes them. The scattering potential is the root-mean-square matrix element between those that first become nearly level, about 0.00 eV from the edge and 0.38 Å⁻¹ apart, times the cell's volume. Where a second band is nearly level at the same wavevector, the mean includes the element with it too, which may be zero by symmetry. In the Born approximation the rate of scattering between them goes as its square. It isn't a mobility, and says nothing of scattering between other states. It's left out where the dopant mixes them strongly with further levels.", "known_error": "The masses missed our check against measured plasma energies: for 10 pairs of host and dopant, HSE06's median error was 32%, and the meta-GGAs' 19 to 34%. In HSE06, Mo in In₂O₃ got no mass, and counts as a miss. P in Ge was within 1%, Sn in In₂O₃ about 10% too light, C in GaAs 45% too heavy, and Nb in SrTiO₃ 65% too light. Two labs' masses for Al in ZnO themselves differ by a factor of 1.8. The rise of the absorption edge, or of the Fermi level over the valence edge, missed our check: for 10 donors in oxides and GaN, HSE06's was always above the measured one, by a median of 0.24 eV, or 82%, and the meta-GGAs' by 0.23 to 0.29 eV. It had the right order in 39 of the 41 pairs of one lab's samples that differ by over 0.05 eV. The gap's narrowing by carriers missed our check: for Si in β-Ga₂O₃ and Zn in GaAs, HSE06 gave only about 12% of that inferred from measurements, and the meta-GGAs about 5%. In our tests on F in ZnO and Al in Si, a cutoff of 620 eV with finer grids moved the meta-GGAs' change of gap, Fermi level and mass by at most 1%. For Al in 54 atoms of Si, a finer k-mesh moved HSE06's by 3%, 1% and under 1%. The array's shape matters. For 147 dopants in two shapes of cell, scaled to one concentration, r²SCAN's change of gap differed by a median of 0.012 eV (28% of it), and for one in ten by over 0.04 eV, or more than its own size. Between two shapes of cell, for 120 donors and acceptors in r²SCAN, the dopant's effect on the Fermi level differed by a median of 0.006 eV (2% of its depth), and for one in ten by over 0.04 eV (9%). Its effect on the mass differed by under 4% of the mass for nine in ten.", "r²SCAN, a meta-GGA": {"k_mesh": "3×3×3, through Γ", "spin": "It was run without spin.", "outcome": "Each dopant gives 1 free electron to the host's conduction band, or 2.2×10²⁰ cm⁻³.", "undoped_gap_eV": 0.774, "gap_change_eV": -0.01, "conduction_edge": {"shift_eV": -0.027, "weight_kept_percent": 98, "on_the_dopant_percent": 1.4}, "valence_edge": {"shift_eV": -0.017, "weight_kept_percent": 99, "on_the_dopant_percent": 0.3}, "next_valleys": [{"band": "conduction", "at": "L", "from_the_edge_when_undoped_eV": 0.421, "change_eV": -0.062}], "free_electrons": {"with_the_dopant": {"fermi_level_above_the_conduction_edge_eV": 0.102, "fermi_level_above_the_valence_edge_eV": 0.865, "optical_mass_in_electron_masses": 0.319, "unscreened_plasma_energy_eV": 0.968}, "undoped_in_a_uniform_background": {"gap_change_eV": -0.002, "fermi_level_above_the_conduction_edge_eV": 0.105, "optical_mass_in_electron_masses": 0.312, "unscreened_plasma_energy_eV": 0.979}, "undoped_with_rigid_bands": {"fermi_level_above_the_conduction_edge_eV": 0.105, "optical_mass_in_electron_masses": 0.312, "unscreened_plasma_energy_eV": 0.979, "states_at_the_fermi_level_per_eV_cm3": 3.1e+21}, "rigid_bands'_change_with_spin_orbit_coupling": {"fermi_level's_depth_eV": 0.001, "optical_mass_percent": -1}}, "band_at_the_fermi_surface": {"slope_over_the_undoped_band's": 0.98, "at_each_pair_of_k_points": [0.99, 0.97], "with_only_the_seven_nearest_put_down_to_the_array": 0.98, "with_the_array's_own_slowing": 0.98, "weight_kept_percent": 95, "on_the_dopant_percent": 2.6, "mostly_in_its_shell": "s", "on_the_replaced_atom_when_undoped_percent": 0.5}, "scattering_potential_for_electrons_eV_ang3": 54.0}, "TASK, a meta-GGA made for band gaps": {"k_mesh": "3×3×3, through Γ", "spin": "It was run without spin.", "outcome": "Each dopant gives 1 free electron to the host's conduction band, or 2.2×10²⁰ cm⁻³.", "undoped_gap_eV": 1.105, "gap_change_eV": -0.017, "conduction_edge": {"shift_eV": -0.036, "weight_kept_percent": 98, "on_the_dopant_percent": 1.5}, "valence_edge": {"shift_eV": -0.019, "weight_kept_percent": 99, "on_the_dopant_percent": 0.3}, "next_valleys": [{"band": "conduction", "at": "L", "from_the_edge_when_undoped_eV": 0.541, "change_eV": 0.037}], "free_electrons": {"with_the_dopant": {"fermi_level_above_the_conduction_edge_eV": 0.099, "fermi_level_above_the_valence_edge_eV": 1.187, "optical_mass_in_electron_masses": 0.311, "unscreened_plasma_energy_eV": 0.981}, "undoped_in_a_uniform_background": {"gap_change_eV": -0.008, "fermi_level_above_the_conduction_edge_eV": 0.103, "optical_mass_in_electron_masses": 0.303, "unscreened_plasma_energy_eV": 0.993}, "undoped_with_rigid_bands": {"fermi_level_above_the_conduction_edge_eV": 0.104, "optical_mass_in_electron_masses": 0.304, "unscreened_plasma_energy_eV": 0.993, "states_at_the_fermi_level_per_eV_cm3": 3.1e+21}}, "band_at_the_fermi_surface": {"slope_over_the_undoped_band's": 0.98, "at_each_pair_of_k_points": [0.99, 0.97], "with_only_the_seven_nearest_put_down_to_the_array": 0.98, "with_the_array's_own_slowing": 0.98, "weight_kept_percent": 94, "on_the_dopant_percent": 2.4, "mostly_in_its_shell": "s", "on_the_replaced_atom_when_undoped_percent": 0.5}, "scattering_potential_for_electrons_eV_ang3": 74.0}, "LAK, a meta-GGA made for gaps and bonding": {"k_mesh": "3×3×3, through Γ", "spin": "It was run without spin.", "outcome": "Each dopant gives 1 free electron to the host's conduction band, or 2.2×10²⁰ cm⁻³.", "undoped_gap_eV": 1.112, "gap_change_eV": -0.013, "conduction_edge": {"shift_eV": -0.03, "weight_kept_percent": 97, "on_the_dopant_percent": 1.6}, "valence_edge": {"shift_eV": -0.018, "weight_kept_percent": 99, "on_the_dopant_percent": 0.3}, "next_valleys": [{"band": "conduction", "at": "L", "from_the_edge_when_undoped_eV": 0.451, "change_eV": null}], "free_electrons": {"with_the_dopant": {"fermi_level_above_the_conduction_edge_eV": 0.098, "fermi_level_above_the_valence_edge_eV": 1.197, "optical_mass_in_electron_masses": 0.331, "unscreened_plasma_energy_eV": 0.951}, "undoped_in_a_uniform_background": {"gap_change_eV": -0.001, "fermi_level_above_the_conduction_edge_eV": 0.103, "optical_mass_in_electron_masses": 0.316, "unscreened_plasma_energy_eV": 0.973}, "undoped_with_rigid_bands": {"fermi_level_above_the_conduction_edge_eV": 0.103, "optical_mass_in_electron_masses": 0.316, "unscreened_plasma_energy_eV": 0.973, "states_at_the_fermi_level_per_eV_cm3": 3.3e+21}}, "band_at_the_fermi_surface": {"slope_over_the_undoped_band's": 0.96, "at_each_pair_of_k_points": [0.98, 0.94], "with_only_the_seven_nearest_put_down_to_the_array": 0.96, "with_the_array's_own_slowing": 0.96, "weight_kept_percent": 92, "on_the_dopant_percent": 2.8, "mostly_in_its_shell": "s", "on_the_replaced_atom_when_undoped_percent": 0.5}, "scattering_potential_for_electrons_eV_ang3": 55.0}, "no_result": {"HSE06": "It wasn't run in this cell."}, "agreement": "The methods agree on the number of free carriers. At the undoped lattice the gap changes by no more than 0.01 eV in r²SCAN, and narrows in TASK and LAK. Against the rigid bands', the optical mass changes by no more than 8% in r²SCAN, TASK and LAK."}, "run_times": ["PBEsol relaxation of a doped cell in VASP, 6 runs (64 atoms): 213 to 397 s each on 8 vCPUs (AMD EPYC, Intel Xeon).", "r²SCAN relaxation of a doped cell in VASP (64 atoms): 662 s on 16 vCPUs (AMD EPYC).", "r²SCAN relaxation of a doped cell in VASP, 2 runs (64 to 216 atoms): 1,014 to 3,503 s each on 32 vCPUs (AMD EPYC).", "r²SCAN bands of the doped cell in VASP (216 atoms): 2,320 s on 32 vCPUs (AMD EPYC).", "r²SCAN bands of the undoped cell in VASP (216 atoms): 2,429 s on 32 vCPUs (AMD EPYC).", "r²SCAN bands of the undoped cell with carriers in a uniform background in VASP (216 atoms): 2,390 s on 32 vCPUs (AMD EPYC).", "TASK bands of the doped cell in VASP (216 atoms): 2,628 s on 32 vCPUs (AMD EPYC).", "TASK bands of the undoped cell in VASP (216 atoms): 2,068 s on 32 vCPUs (AMD EPYC).", "TASK bands of the undoped cell with carriers in a uniform background in VASP (216 atoms): 2,958 s on 32 vCPUs (AMD EPYC).", "LAK bands of the doped cell in VASP (216 atoms): 2,433 s on 32 vCPUs (AMD EPYC).", "LAK bands of the undoped cell in VASP (216 atoms): 2,666 s on 32 vCPUs (AMD EPYC).", "LAK bands of the undoped cell with carriers in a uniform background in VASP (216 atoms): 2,332 s on 32 vCPUs (AMD EPYC).", "r²SCAN stress of the doped cell in VASP (216 atoms): 2,281 s on 32 vCPUs (AMD EPYC).", "r²SCAN stress of the undoped cell in VASP (216 atoms): 1,239 s on 32 vCPUs (Intel Xeon)."]}